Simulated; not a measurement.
{"series": "A molecule breaks one of a surface atom's bonds (the etchant: HCl; the proton's relay: none; the surface: α-cristobalite SiO₂(101) with 4.9 single silanols per nm²; the site: 1; the bond: to *NH (a back bond); the atom's bonds to the solid: 1; the added atom: Si through NH)", "what_changes": "the atom's end groups", "about": "These values are gathered from the members' own records, and the series may have further members that aren't given here. A pair of members is compared in the methods that have both. The methods disagree on it if two put it in opposite orders, each by more than any stated margin, and it's otherwise too close to tell if one is within that margin. Signs are counted likewise. A percentage is null where the mean size is within the margin. Agreement between methods doesn't show that they're right.", "quantities": [{"quantity": "the barrier from the lowest earlier minimum on the surface to the saddle, in eV", "methods_and_checks": ["Plane-wave PAW DFT on slabs in VASP 6.6.1, with no zero-point terms. A learned potential proposed the structures, r²SCAN+rVV10 converged them, and any other method is a single point on those. Where 17 saddles from the same search were set against experiments, mostly for small molecules on silicon and metals, r²SCAN+rVV10's energy from the gas was off by 0.38 eV on average (70% of their mean size), and too low in 16. Against seven measured activation energies of eliminations from silanes, halodisilanes and germanes in the gas, r²SCAN+rVV10 with zero-point terms was off by 0.18 eV on average (8%), and missed our mark on the changes between like reactions (0.28 eV off, or about 100% of their mean size). On those molecules ωB97M-V (7%) and CCSD(T) (5%) met our marks. The highest step of one atom's removal didn't predict the measured activation energies of eight whole etches of Si and SiO₂, and missed our mark. Three of those, all by halogens or their atoms, had a stage for which no path to a stable product was found, and the other five were off by 0.8 eV on average (about 80%). These checks, and any counts of repeated searches, are from calculations in our DFT code, another code. The quickest 26 of 28 steps that were searched afresh in both codes had the same sort of outcome, though in one a search found only a part of the path. Their r²SCAN+rVV10 barriers and other energies differed by a mean 0.018 eV (under 2%), and by at most 0.05 eV but for two reaction energies (0.13 and 0.28 eV), whose searches probably found different products. The other 2 weren't compared. RPBE has no dispersion term, so can put a state that dispersion binds, as it does a large adsorbed molecule, far too high. The methods' agreement is therefore also counted without it. A value “on a cluster” is a hybrid's on the slab, corrected to the named method on a cluster that is cut from it, and so isn't independent of that hybrid's."], "members": [{"member": "(CH₃)₃", "note": "Its own record lists a doubt. Its path starts with one bond already parted, for which no saddle was located. In its adsorbed state a proton is shared or has passed to a base.", "r²SCAN+rVV10": 1.09, "CCSD(T) on a cluster": 1.08, "HSE06-D3(BJ)": 1.14, "rev-vdW-DF2": 1.05, "RPBE": 0.99, "ωB97M-V on a cluster": 1.06}, {"member": "F(CH₃)₂", "note": "Its own record lists a doubt. Its path starts with one bond already parted, for which no saddle was located. In its adsorbed state a proton is shared or has passed to a base.", "r²SCAN+rVV10": 0.74, "CCSD(T) on a cluster": 0.73, "HSE06-D3(BJ)": 0.78, "rev-vdW-DF2": 0.7, "RPBE": 0.76, "ωB97M-V on a cluster": 0.72}, {"member": "F₂(CH₃)", "note": "Only a later part of the step has a saddle."}, {"member": "F₃", "note": "Only a later part of the step has a saddle. It counts from a form of the surface 0.12 eV below the prepared one."}], "agreement": {"margin": 0.03, "all methods but CCSD(T) on a cluster and RPBE and ωB97M-V on a cluster": {"on_each_member's_sign": {"agree": 2, "disagree": 0}, "on_each_pair's_order": {"agree": 1, "disagree": 0}}, "all methods": {"on_each_member's_sign": {"agree": 2, "disagree": 0}, "on_each_pair's_order": {"agree": 1, "disagree": 0}}, "HSE06-D3(BJ) against r²SCAN+rVV10": {"on_each_member's_sign": {"agree": 2, "disagree": 0}, "on_each_pair's_order": {"agree": 1, "disagree": 0}, "mean_difference": 0.045, "mean_absolute_difference_as_percent_of_the_mean_size": 4.9, "mean_absolute_difference_in_changes_between_members_as_percent_of_their_mean_size": 2.9}, "rev-vdW-DF2 against r²SCAN+rVV10": {"on_each_member's_sign": {"agree": 2, "disagree": 0}, "on_each_pair's_order": {"agree": 1, "disagree": 0}, "mean_difference": -0.04, "mean_absolute_difference_as_percent_of_the_mean_size": 4.4, "mean_absolute_difference_in_changes_between_members_as_percent_of_their_mean_size": 0.0}, "CCSD(T) on a cluster against r²SCAN+rVV10": {"on_each_member's_sign": {"agree": 2, "disagree": 0}, "on_each_pair's_order": {"agree": 1, "disagree": 0}, "mean_difference": -0.01, "mean_absolute_difference_as_percent_of_the_mean_size": 1.1, "mean_absolute_difference_in_changes_between_members_as_percent_of_their_mean_size": 0.0}, "RPBE against r²SCAN+rVV10": {"on_each_member's_sign": {"agree": 2, "disagree": 0}, "on_each_pair's_order": {"agree": 1, "disagree": 0}, "mean_difference": -0.04, "mean_absolute_difference_as_percent_of_the_mean_size": 6.6, "mean_absolute_difference_in_changes_between_members_as_percent_of_their_mean_size": 34.3}, "ωB97M-V on a cluster against r²SCAN+rVV10": {"on_each_member's_sign": {"agree": 2, "disagree": 0}, "on_each_pair's_order": {"agree": 1, "disagree": 0}, "mean_difference": -0.025, "mean_absolute_difference_as_percent_of_the_mean_size": 2.7, "mean_absolute_difference_in_changes_between_members_as_percent_of_their_mean_size": 2.9}}}, {"quantity": "the largest rise on the whole way from the reactants to the products, any desorption included, in eV", "methods_and_checks": ["Plane-wave PAW DFT on slabs in VASP 6.6.1, with no zero-point terms. A learned potential proposed the structures, r²SCAN+rVV10 converged them, and any other method is a single point on those. Where 17 saddles from the same search were set against experiments, mostly for small molecules on silicon and metals, r²SCAN+rVV10's energy from the gas was off by 0.38 eV on average (70% of their mean size), and too low in 16. Against seven measured activation energies of eliminations from silanes, halodisilanes and germanes in the gas, r²SCAN+rVV10 with zero-point terms was off by 0.18 eV on average (8%), and missed our mark on the changes between like reactions (0.28 eV off, or about 100% of their mean size). On those molecules ωB97M-V (7%) and CCSD(T) (5%) met our marks. The highest step of one atom's removal didn't predict the measured activation energies of eight whole etches of Si and SiO₂, and missed our mark. Three of those, all by halogens or their atoms, had a stage for which no path to a stable product was found, and the other five were off by 0.8 eV on average (about 80%). These checks, and any counts of repeated searches, are from calculations in our DFT code, another code. The quickest 26 of 28 steps that were searched afresh in both codes had the same sort of outcome, though in one a search found only a part of the path. Their r²SCAN+rVV10 barriers and other energies differed by a mean 0.018 eV (under 2%), and by at most 0.05 eV but for two reaction energies (0.13 and 0.28 eV), whose searches probably found different products. The other 2 weren't compared. RPBE has no dispersion term, so can put a state that dispersion binds, as it does a large adsorbed molecule, far too high. The methods' agreement is therefore also counted without it. A value “on a cluster” is a hybrid's on the slab, corrected to the named method on a cluster that is cut from it, and so isn't independent of that hybrid's."], "members": [{"member": "(CH₃)₃", "note": "Its own record lists a doubt. Its path starts with one bond already parted, for which no saddle was located. In its adsorbed state a proton is shared or has passed to a base.", "r²SCAN+rVV10": 1.09, "CCSD(T) on a cluster": 1.08, "HSE06-D3(BJ)": 1.14, "rev-vdW-DF2": 1.05, "RPBE": 0.99, "ωB97M-V on a cluster": 1.06}, {"member": "F(CH₃)₂", "note": "Its own record lists a doubt. Its path starts with one bond already parted, for which no saddle was located. In its adsorbed state a proton is shared or has passed to a base.", "r²SCAN+rVV10": 0.74, "CCSD(T) on a cluster": 0.73, "HSE06-D3(BJ)": 0.78, "rev-vdW-DF2": 0.7, "RPBE": 0.76, "ωB97M-V on a cluster": 0.72}, {"member": "F₂(CH₃)", "note": "Only a later part of the step has a saddle."}, {"member": "F₃", "note": "Only a later part of the step has a saddle. It counts from a form of the surface 0.12 eV below the prepared one."}], "agreement": {"margin": 0.03, "all methods but CCSD(T) on a cluster and RPBE and ωB97M-V on a cluster": {"on_each_member's_sign": {"agree": 2, "disagree": 0}, "on_each_pair's_order": {"agree": 1, "disagree": 0}}, "all methods": {"on_each_member's_sign": {"agree": 2, "disagree": 0}, "on_each_pair's_order": {"agree": 1, "disagree": 0}}, "HSE06-D3(BJ) against r²SCAN+rVV10": {"on_each_member's_sign": {"agree": 2, "disagree": 0}, "on_each_pair's_order": {"agree": 1, "disagree": 0}, "mean_difference": 0.045, "mean_absolute_difference_as_percent_of_the_mean_size": 4.9, "mean_absolute_difference_in_changes_between_members_as_percent_of_their_mean_size": 2.9}, "rev-vdW-DF2 against r²SCAN+rVV10": {"on_each_member's_sign": {"agree": 2, "disagree": 0}, "on_each_pair's_order": {"agree": 1, "disagree": 0}, "mean_difference": -0.04, "mean_absolute_difference_as_percent_of_the_mean_size": 4.4, "mean_absolute_difference_in_changes_between_members_as_percent_of_their_mean_size": 0.0}, "CCSD(T) on a cluster against r²SCAN+rVV10": {"on_each_member's_sign": {"agree": 2, "disagree": 0}, "on_each_pair's_order": {"agree": 1, "disagree": 0}, "mean_difference": -0.01, "mean_absolute_difference_as_percent_of_the_mean_size": 1.1, "mean_absolute_difference_in_changes_between_members_as_percent_of_their_mean_size": 0.0}, "RPBE against r²SCAN+rVV10": {"on_each_member's_sign": {"agree": 2, "disagree": 0}, "on_each_pair's_order": {"agree": 1, "disagree": 0}, "mean_difference": -0.04, "mean_absolute_difference_as_percent_of_the_mean_size": 6.6, "mean_absolute_difference_in_changes_between_members_as_percent_of_their_mean_size": 34.3}, "ωB97M-V on a cluster against r²SCAN+rVV10": {"on_each_member's_sign": {"agree": 2, "disagree": 0}, "on_each_pair's_order": {"agree": 1, "disagree": 0}, "mean_difference": -0.025, "mean_absolute_difference_as_percent_of_the_mean_size": 2.7, "mean_absolute_difference_in_changes_between_members_as_percent_of_their_mean_size": 2.9}}}, {"quantity": "the saddle's energy from the gas, in eV", "methods_and_checks": ["Plane-wave PAW DFT on slabs in VASP 6.6.1, with no zero-point terms. A learned potential proposed the structures, r²SCAN+rVV10 converged them, and any other method is a single point on those. Where 17 saddles from the same search were set against experiments, mostly for small molecules on silicon and metals, r²SCAN+rVV10's energy from the gas was off by 0.38 eV on average (70% of their mean size), and too low in 16. Against seven measured activation energies of eliminations from silanes, halodisilanes and germanes in the gas, r²SCAN+rVV10 with zero-point terms was off by 0.18 eV on average (8%), and missed our mark on the changes between like reactions (0.28 eV off, or about 100% of their mean size). On those molecules ωB97M-V (7%) and CCSD(T) (5%) met our marks. The highest step of one atom's removal didn't predict the measured activation energies of eight whole etches of Si and SiO₂, and missed our mark. Three of those, all by halogens or their atoms, had a stage for which no path to a stable product was found, and the other five were off by 0.8 eV on average (about 80%). These checks, and any counts of repeated searches, are from calculations in our DFT code, another code. The quickest 26 of 28 steps that were searched afresh in both codes had the same sort of outcome, though in one a search found only a part of the path. Their r²SCAN+rVV10 barriers and other energies differed by a mean 0.018 eV (under 2%), and by at most 0.05 eV but for two reaction energies (0.13 and 0.28 eV), whose searches probably found different products. The other 2 weren't compared. RPBE has no dispersion term, so can put a state that dispersion binds, as it does a large adsorbed molecule, far too high. The methods' agreement is therefore also counted without it. A value “on a cluster” is a hybrid's on the slab, corrected to the named method on a cluster that is cut from it, and so isn't independent of that hybrid's."], "members": [{"member": "(CH₃)₃", "note": "Its own record lists a doubt. Its path starts with one bond already parted, for which no saddle was located. In its adsorbed state a proton is shared or has passed to a base.", "r²SCAN+rVV10": 0.15, "CCSD(T) on a cluster": 0.32, "HSE06-D3(BJ)": 0.2, "rev-vdW-DF2": 0.17, "RPBE": 0.68, "ωB97M-V on a cluster": 0.22}, {"member": "F(CH₃)₂", "note": "Its own record lists a doubt. Its path starts with one bond already parted, for which no saddle was located. In its adsorbed state a proton is shared or has passed to a base.", "r²SCAN+rVV10": 0.1, "CCSD(T) on a cluster": 0.27, "HSE06-D3(BJ)": 0.14, "rev-vdW-DF2": 0.1, "RPBE": 0.52, "ωB97M-V on a cluster": 0.18}, {"member": "F₂(CH₃)", "note": "Only a later part of the step has a saddle."}, {"member": "F₃", "note": "Only a later part of the step has a saddle. It counts from a form of the surface 0.12 eV below the prepared one."}], "agreement": {"margin": 0.03, "all methods but CCSD(T) on a cluster and RPBE and ωB97M-V on a cluster": {"on_each_member's_sign": {"agree": 2, "disagree": 0}, "on_each_pair's_order": {"agree": 1, "disagree": 0}}, "all methods": {"on_each_member's_sign": {"agree": 2, "disagree": 0}, "on_each_pair's_order": {"agree": 1, "disagree": 0}}, "HSE06-D3(BJ) against r²SCAN+rVV10": {"on_each_member's_sign": {"agree": 2, "disagree": 0}, "on_each_pair's_order": {"agree": 1, "disagree": 0}, "mean_difference": 0.045, "mean_absolute_difference_as_percent_of_the_mean_size": 36.0, "mean_absolute_difference_in_changes_between_members_as_percent_of_their_mean_size": 20.0}, "rev-vdW-DF2 against r²SCAN+rVV10": {"on_each_member's_sign": {"agree": 2, "disagree": 0}, "on_each_pair's_order": {"agree": 1, "disagree": 0}, "mean_difference": 0.01, "mean_absolute_difference_as_percent_of_the_mean_size": 8.0, "mean_absolute_difference_in_changes_between_members_as_percent_of_their_mean_size": 40.0}, "CCSD(T) on a cluster against r²SCAN+rVV10": {"on_each_member's_sign": {"agree": 2, "disagree": 0}, "on_each_pair's_order": {"agree": 1, "disagree": 0}, "mean_difference": 0.17, "mean_absolute_difference_as_percent_of_the_mean_size": 136.0, "mean_absolute_difference_in_changes_between_members_as_percent_of_their_mean_size": 0.0}, "RPBE against r²SCAN+rVV10": {"on_each_member's_sign": {"agree": 2, "disagree": 0}, "on_each_pair's_order": {"agree": 1, "disagree": 0}, "mean_difference": 0.475, "mean_absolute_difference_as_percent_of_the_mean_size": 380.0, "mean_absolute_difference_in_changes_between_members_as_percent_of_their_mean_size": 220.0}, "ωB97M-V on a cluster against r²SCAN+rVV10": {"on_each_member's_sign": {"agree": 2, "disagree": 0}, "on_each_pair's_order": {"agree": 1, "disagree": 0}, "mean_difference": 0.075, "mean_absolute_difference_as_percent_of_the_mean_size": 60.0, "mean_absolute_difference_in_changes_between_members_as_percent_of_their_mean_size": 20.0}}}, {"quantity": "the adsorption energy, in eV", "methods_and_checks": ["Plane-wave PAW DFT on slabs in VASP 6.6.1, with no zero-point terms. A learned potential proposed the structures, r²SCAN+rVV10 converged them, and any other method is a single point on those. Where 17 saddles from the same search were set against experiments, mostly for small molecules on silicon and metals, r²SCAN+rVV10's energy from the gas was off by 0.38 eV on average (70% of their mean size), and too low in 16. Against seven measured activation energies of eliminations from silanes, halodisilanes and germanes in the gas, r²SCAN+rVV10 with zero-point terms was off by 0.18 eV on average (8%), and missed our mark on the changes between like reactions (0.28 eV off, or about 100% of their mean size). On those molecules ωB97M-V (7%) and CCSD(T) (5%) met our marks. The highest step of one atom's removal didn't predict the measured activation energies of eight whole etches of Si and SiO₂, and missed our mark. Three of those, all by halogens or their atoms, had a stage for which no path to a stable product was found, and the other five were off by 0.8 eV on average (about 80%). These checks, and any counts of repeated searches, are from calculations in our DFT code, another code. The quickest 26 of 28 steps that were searched afresh in both codes had the same sort of outcome, though in one a search found only a part of the path. Their r²SCAN+rVV10 barriers and other energies differed by a mean 0.018 eV (under 2%), and by at most 0.05 eV but for two reaction energies (0.13 and 0.28 eV), whose searches probably found different products. The other 2 weren't compared. RPBE has no dispersion term, so can put a state that dispersion binds, as it does a large adsorbed molecule, far too high. The methods' agreement is therefore also counted without it. A value “on a cluster” is a hybrid's on the slab, corrected to the named method on a cluster that is cut from it, and so isn't independent of that hybrid's."], "members": [{"member": "(CH₃)₃", "note": "Its own record lists a doubt. Its path starts with one bond already parted, for which no saddle was located. In its adsorbed state a proton is shared or has passed to a base.", "r²SCAN+rVV10": -0.94, "CCSD(T) on a cluster": -0.76, "HSE06-D3(BJ)": -0.94, "rev-vdW-DF2": -0.87, "RPBE": -0.31, "ωB97M-V on a cluster": -0.85}, {"member": "F(CH₃)₂", "note": "Its own record lists a doubt. Its path starts with one bond already parted, for which no saddle was located. In its adsorbed state a proton is shared or has passed to a base.", "r²SCAN+rVV10": -0.64, "CCSD(T) on a cluster": -0.47, "HSE06-D3(BJ)": -0.63, "rev-vdW-DF2": -0.59, "RPBE": -0.24, "ωB97M-V on a cluster": -0.54}, {"member": "F₂(CH₃)", "note": "Its own record lists a doubt. Its path starts with one bond already parted, for which no saddle was located.", "r²SCAN+rVV10": -0.49, "CCSD(T) on a cluster": -0.52, "HSE06-D3(BJ)": -0.54, "rev-vdW-DF2": -0.48, "RPBE": -0.1, "ωB97M-V on a cluster": -0.53}, {"member": "F₃", "note": "Its own record lists a doubt. Its path starts with one bond already parted, for which no saddle was located. It counts from a form of the surface 0.12 eV below the prepared one.", "r²SCAN+rVV10": -0.44, "CCSD(T) on a cluster": -0.39, "HSE06-D3(BJ)": -0.41, "rev-vdW-DF2": -0.39, "RPBE": 0.0, "ωB97M-V on a cluster": -0.4}], "agreement": {"margin": 0.03, "all methods but CCSD(T) on a cluster and RPBE and ωB97M-V on a cluster": {"on_each_member's_sign": {"agree": 4, "disagree": 0}, "on_each_pair's_order": {"agree": 6, "disagree": 0}}, "all methods": {"on_each_member's_sign": {"agree": 3, "disagree": 0, "too_close_to_tell": 1}, "on_each_pair's_order": {"agree": 5, "disagree": 1}}, "HSE06-D3(BJ) against r²SCAN+rVV10": {"on_each_member's_sign": {"agree": 4, "disagree": 0}, "on_each_pair's_order": {"agree": 6, "disagree": 0}, "mean_difference": -0.0025, "mean_absolute_difference_as_percent_of_the_mean_size": 3.6, "mean_absolute_difference_in_changes_between_members_as_percent_of_their_mean_size": 15.2}, "rev-vdW-DF2 against r²SCAN+rVV10": {"on_each_member's_sign": {"agree": 4, "disagree": 0}, "on_each_pair's_order": {"agree": 6, "disagree": 0}, "mean_difference": 0.045, "mean_absolute_difference_as_percent_of_the_mean_size": 7.2, "mean_absolute_difference_in_changes_between_members_as_percent_of_their_mean_size": 10.9}, "CCSD(T) on a cluster against r²SCAN+rVV10": {"on_each_member's_sign": {"agree": 4, "disagree": 0}, "on_each_pair's_order": {"agree": 5, "disagree": 1}, "mean_difference": 0.0925, "mean_absolute_difference_as_percent_of_the_mean_size": 17.1, "mean_absolute_difference_in_changes_between_members_as_percent_of_their_mean_size": 45.5}, "RPBE against r²SCAN+rVV10": {"on_each_member's_sign": {"agree": 3, "disagree": 0, "too_close_to_tell": 1}, "on_each_pair's_order": {"agree": 6, "disagree": 0}, "mean_difference": 0.465, "mean_absolute_difference_as_percent_of_the_mean_size": 74.1, "mean_absolute_difference_in_changes_between_members_as_percent_of_their_mean_size": 46.1}, "ωB97M-V on a cluster against r²SCAN+rVV10": {"on_each_member's_sign": {"agree": 4, "disagree": 0}, "on_each_pair's_order": {"agree": 5, "disagree": 0, "too_close_to_tell": 1}, "mean_difference": 0.0475, "mean_absolute_difference_as_percent_of_the_mean_size": 10.8, "mean_absolute_difference_in_changes_between_members_as_percent_of_their_mean_size": 28.5}}}, {"quantity": "the reaction energy, in eV", "methods_and_checks": ["Plane-wave PAW DFT on slabs in VASP 6.6.1, with no zero-point terms. A learned potential proposed the structures, r²SCAN+rVV10 converged them, and any other method is a single point on those. Where 17 saddles from the same search were set against experiments, mostly for small molecules on silicon and metals, r²SCAN+rVV10's energy from the gas was off by 0.38 eV on average (70% of their mean size), and too low in 16. Against seven measured activation energies of eliminations from silanes, halodisilanes and germanes in the gas, r²SCAN+rVV10 with zero-point terms was off by 0.18 eV on average (8%), and missed our mark on the changes between like reactions (0.28 eV off, or about 100% of their mean size). On those molecules ωB97M-V (7%) and CCSD(T) (5%) met our marks. The highest step of one atom's removal didn't predict the measured activation energies of eight whole etches of Si and SiO₂, and missed our mark. Three of those, all by halogens or their atoms, had a stage for which no path to a stable product was found, and the other five were off by 0.8 eV on average (about 80%). These checks, and any counts of repeated searches, are from calculations in our DFT code, another code. The quickest 26 of 28 steps that were searched afresh in both codes had the same sort of outcome, though in one a search found only a part of the path. Their r²SCAN+rVV10 barriers and other energies differed by a mean 0.018 eV (under 2%), and by at most 0.05 eV but for two reaction energies (0.13 and 0.28 eV), whose searches probably found different products. The other 2 weren't compared. RPBE has no dispersion term, so can put a state that dispersion binds, as it does a large adsorbed molecule, far too high. The methods' agreement is therefore also counted without it. A value “on a cluster” is a hybrid's on the slab, corrected to the named method on a cluster that is cut from it, and so isn't independent of that hybrid's."], "members": [{"member": "(CH₃)₃", "note": "Its own record lists a doubt. In its adsorbed state a proton is shared or has passed to a base.", "r²SCAN+rVV10": -0.33, "CCSD(T) on a cluster": -0.17, "HSE06-D3(BJ)": -0.24, "rev-vdW-DF2": -0.31, "RPBE": -0.7, "ωB97M-V on a cluster": -0.22}, {"member": "F(CH₃)₂", "note": "Its own record lists a doubt. In its adsorbed state a proton is shared or has passed to a base.", "r²SCAN+rVV10": -0.09, "CCSD(T) on a cluster": 0.04, "HSE06-D3(BJ)": -0.02, "rev-vdW-DF2": -0.12, "RPBE": -0.48, "ωB97M-V on a cluster": 0.02}, {"member": "F₂(CH₃)", "note": "Its own record lists a doubt. It's to the lowest product found. The path's own is +0.03 eV in r²SCAN+rVV10.", "r²SCAN+rVV10": -0.08, "HSE06-D3(BJ)": -0.05, "rev-vdW-DF2": -0.14, "RPBE": -0.39}, {"member": "F₃", "note": "Its own record lists a doubt. It counts from a form of the surface 0.12 eV below the prepared one.", "r²SCAN+rVV10": 0.01, "CCSD(T) on a cluster": 0.08, "HSE06-D3(BJ)": 0.04, "rev-vdW-DF2": -0.05, "RPBE": -0.3, "ωB97M-V on a cluster": 0.06}], "agreement": {"margin": 0.03, "all methods but CCSD(T) on a cluster and RPBE and ωB97M-V on a cluster": {"on_each_member's_sign": {"agree": 2, "disagree": 1, "too_close_to_tell": 1}, "on_each_pair's_order": {"agree": 5, "disagree": 0, "too_close_to_tell": 1}}, "all methods": {"on_each_member's_sign": {"agree": 2, "disagree": 2}, "on_each_pair's_order": {"agree": 5, "disagree": 0, "too_close_to_tell": 1}}, "HSE06-D3(BJ) against r²SCAN+rVV10": {"on_each_member's_sign": {"agree": 2, "disagree": 0, "too_close_to_tell": 2}, "on_each_pair's_order": {"agree": 5, "disagree": 0, "too_close_to_tell": 1}, "mean_difference": 0.055, "mean_absolute_difference_as_percent_of_the_mean_size": 43.1, "mean_absolute_difference_in_changes_between_members_as_percent_of_their_mean_size": 21.4}, "rev-vdW-DF2 against r²SCAN+rVV10": {"on_each_member's_sign": {"agree": 3, "disagree": 0, "too_close_to_tell": 1}, "on_each_pair's_order": {"agree": 5, "disagree": 0, "too_close_to_tell": 1}, "mean_difference": -0.0325, "mean_absolute_difference_as_percent_of_the_mean_size": 33.3, "mean_absolute_difference_in_changes_between_members_as_percent_of_their_mean_size": 26.2}, "RPBE against r²SCAN+rVV10": {"on_each_member's_sign": {"agree": 3, "disagree": 0, "too_close_to_tell": 1}, "on_each_pair's_order": {"agree": 5, "disagree": 0, "too_close_to_tell": 1}, "mean_difference": -0.345, "mean_absolute_difference_as_percent_of_the_mean_size": 270.6, "mean_absolute_difference_in_changes_between_members_as_percent_of_their_mean_size": 29.1}, "CCSD(T) on a cluster against r²SCAN+rVV10": {"on_each_member's_sign": {"agree": 1, "disagree": 1, "too_close_to_tell": 1}, "on_each_pair's_order": {"agree": 3, "disagree": 0}, "mean_difference": 0.12, "mean_absolute_difference_as_percent_of_the_mean_size": 83.7, "mean_absolute_difference_in_changes_between_members_as_percent_of_their_mean_size": 26.5}, "ωB97M-V on a cluster against r²SCAN+rVV10": {"on_each_member's_sign": {"agree": 1, "disagree": 0, "too_close_to_tell": 2}, "on_each_pair's_order": {"agree": 3, "disagree": 0}, "mean_difference": 0.09, "mean_absolute_difference_as_percent_of_the_mean_size": 62.8, "mean_absolute_difference_in_changes_between_members_as_percent_of_their_mean_size": 17.6}}}]}